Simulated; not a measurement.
{"formula": "CaMg5S6", "space_group": "C2/m", "property": "Bader charges", "method": {"name": "r²SCAN, with Bader's analysis of the density", "program": "our DFT code", "known_error": "In our tests on over 100 crystals, our DFT code's and VASP's mean charges of an element differed by 0.01 e in the median, and by about 0.3 e at most, in perchlorates, where our DFT code's match a calculation with all the electrons."}, "notes": ["A Bader charge is not an oxidation state: in a salt it's usually smaller, and in an alloy it also counts how the atoms share the space.", "Our own script averages the atoms' charges, and gives any maximum of the density on a bond between two like atoms of a non-metal or metalloid to those atoms.", "The remaining notes are on the crystal's structure and ground state.", "The gap in r²SCAN is typically 20 to 30% too narrow, by our tests."], "values": {"mean_charges_e": {"Ca": 1.49, "Mg": 1.71, "S": -1.67}, "mean_basin_volumes_Å3": {"Ca": 12.2, "Mg": 5.8, "S": 30.2}}, "structure": {"cell": {"a": 6.482, "b": 11.235, "c": 6.477, "beta": 109.46}, "sites": [["Ca", "2a", 0, 0, 0], ["Mg", "2d", 0, 0.5, 0.5], ["Mg", "4g", 0, 0.3324, 0], ["Mg", "4h", 0, 0.1666, 0.5], ["S", "4i", 0.2592, 0, 0.7395], ["S", "8j", 0.2408, 0.3267, 0.7446]], "relaxed_in": "r²SCAN", "starting_structure": "a calculated one from the Alexandria database"}, "ground_state": {"method": "r²SCAN", "program": "our DFT code", "energy_above_hull_meV_per_atom": 22, "magnetic_order": "none"}, "run_times": {"this_property": ["Our DFT code, r²SCAN single point with Bader charges (12 atoms, 192 k-points): 20 s on 4 vCPUs (AMD EPYC)."]}}